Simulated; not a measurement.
{"material": "LaScO₃/PbSnO₃ on PbSnO₃(001)", "family": "junctions of perovskite oxides", "design": {"substrate": "PbSnO3", "face": "001", "first": "LaScO3", "second": "PbSnO3"}, "junction": "LaScO₃/PbSnO₃ on PbSnO₃(001)", "structure": "perovskite", "substrate": "PbSnO₃", "face": "(001)", "method": {"program": "dft", "version": "0.2.0 for most permittivities and relaxations of superlattices", "settings": "PAW at 520 eV. Each layer is relaxed in r²SCAN as a strained bulk crystal. Its band edges are those of a dielectric-dependent hybrid, which is PBE0 with its share of exact exchange set once to the inverse of the layer's electronic permittivity in r²SCAN. r²SCAN adds the shifts from a finer k-mesh and from spin–orbit coupling. The potentials at the atoms of an r²SCAN superlattice line up the two layers, whose middles are held while the interfaces relax, and the barriers are the mean of its two interfaces'."}, "check_against_measurements": {"summary": "The barrier for holes was compared with five measured junctions (Schafranek et al., 2011; Treske et al., 2015; Baniecki et al., 2017; Kim et al., 2019; Hoffmann et al., 2026), which are too few for a verdict. Two of the five are photoemission values that their authors think 0.3 and 0.4 eV too small, and two more junctions were left out since laboratories disagree. Its mean error was 0.58 eV in a value, more than the measured values' mean size of 0.34 eV, and 0.43 eV in a change between two junctions, which beats predicting no change (0.73 eV) only through one of the five. Two barriers calculated as 1.1 eV were measured as 0.16 and 0.30 eV, and one calculated as −0.54 eV as 0.15 eV. HSE06, which hadn't been chosen beforehand, did better on the same five, with 0.37 eV in a value and 0.16 eV in a change. The barrier for electrons did worse than predicting no change, with a mean error of 1.2 eV on six junctions, whose values were derived from valence offsets and gaps, or from tunnelling fits that their authors call underestimates (Kim et al., 2017 and 2019; Cho et al., 2021). Alloys and the gaps are unchecked.", "properties": {"barrier for holes": {"bar": "missed, with too few cases, an error in a change of 0.43 eV, against a bar of 0.35 and 0.73 for predicting no change, and an error in a value of 0.58 eV, against a bar of 0.17", "least_change_taken_as_resolved": "0.75 eV"}}, "failed": {"barrier for electrons": "an error in a change of 0.83 eV, against a bar of 0.13 and 0.27 for predicting no change"}}, "warnings": "An alloy is one small ordered cell, the interfaces are undoped, and the atoms don't vibrate. Whether a layer could be grown, or would relax its strain, separate or take another structure, is untested. Each bulk layer keeps a centre of inversion, so a ferroelectric is calculated unpolarised. The superlattice's free planes can polarise. In five junctions with a titanate, barring their moves in the plane changed the r²SCAN line-up by up to 0.05 eV. Relaxed in the DFT code's r²SCAN, eleven alloys' lattice constants lay from 0.1% below to 0.8% above the interpolated ones, so an alloy's strains can be out by that much. Two B cations in equal amounts are in rock-salt order, whose gap may be far from a random alloy's. The layers share an AO plane at one interface and a BO₂ plane at the other, and the barriers are the mean of the two. Those planes leave no charge even where the cations' valences differ, so any electron gas is left out.", "definitions": "The barrier for electrons is the second layer's conduction edge less the first's, and that for holes is the first's valence edge less the second's. Of the four methods, the last is the result, and the only one that the check against measurements speaks of. The substrate only sets the lattice in the plane. Strain is positive under tension, against a lattice that in an alloy is interpolated linearly between calculated ones.", "barriers_from_the_first_layer_into_the_second_eV": {"r²SCAN": {"electrons": -1.848, "holes": -0.383}, "HSE06": {"electrons": -2.355, "holes": -0.526}, "dielectric-dependent hybrid": {"electrons": -2.436, "holes": -0.698}, "that hybrid with spin–orbit coupling": {"electrons": -2.476, "holes": -0.671}}, "calculated_alignment": "straddling (type I)", "layers": [{"material": "LaScO₃", "is_an_ordered_model_of_an_alloy": false, "strains_along_the_cell_vectors_in_the_plane_percent": [0.45, 0.45], "principal_strains_in_the_plane_percent": [0.45, 0.45], "strain_along_the_growth_percent": -0.48, "mean_bonds_A": {"Sc–O": 2.109}, "mean_B_O_B_angles_degrees": {"in the plane": 149.5, "across the plane": 146.9}, "electronic_permittivity_r2scan": 4.63, "share_of_exact_exchange": 0.216, "orbitals_of_the_edges_r2scan": {"valence": {"O 2p": 0.959, "La 5p": 0.011, "La 5d": 0.019, "La 4f": 0.006}, "conduction": {"O 2p": 0.021, "Sc 3d": 0.629, "La 5d": 0.097, "La 4f": 0.251}}, "gap_eV": {"r²SCAN": 4.422, "HSE06": 5.76, "dielectric-dependent hybrid": 6.156, "that hybrid with spin–orbit coupling": 6.15}, "structure_before_relaxing_A": {"symbols": ["O", "O", "O", "O", "O", "O", "O", "O", "O", "O", "O", "O", "Sc", "Sc", "Sc", "Sc", "La", "La", "La", "La"], "cell": [[5.759, 0.0, 0.0], [0.0, 5.759, 0.0], [0.0, 0.0, 8.08502]], "positions": [[1.295775, 1.583725, -0.202143], [4.175275, 1.295775, 0.202143], [1.583725, 4.463225, -0.202143], [4.463225, 4.175275, 0.202143], [0.287926, 0.0, 2.021255], [2.591574, 2.8795, 2.021255], [1.295775, 1.583725, 4.244653], [4.175275, 1.295775, 3.840367], [1.583725, 4.463225, 4.244653], [4.463225, 4.175275, 3.840367], [-0.287926, 0.0, 6.063765], [3.167426, 2.8795, 6.063765], [0.0, 0.0, 0.0], [2.8795, 2.8795, 0.0], [0.0, 0.0, 4.04251], [2.8795, 2.8795, 4.04251], [2.8795, 0.0, 2.021255], [0.0, 2.8795, 2.021255], [2.8795, 0.0, 6.063765], [0.0, 2.8795, 6.063765]]}, "structure_after_relaxing_A": {"symbols": ["O", "O", "O", "O", "O", "O", "O", "O", "O", "O", "O", "O", "Sc", "Sc", "Sc", "Sc", "La", "La", "La", "La"], "cell": [[5.759, 0.0, 0.0], [0.0, 5.759, 0.0], [0.0, 0.0, 8.068466]], "positions": [[1.187684, 1.699473, 7.646328], [4.067184, 1.180027, 0.422139], [1.691816, 4.578973, 7.646328], [4.571316, 4.059527, 0.422139], [0.571064, 0.181458, 2.017117], [2.308436, 3.060958, 2.017117], [1.187684, 1.699473, 4.456372], [4.067184, 1.180027, 3.612094], [1.691816, 4.578973, 4.456372], [4.571316, 4.059527, 3.612094], [5.187936, -0.181458, 6.05135], [3.450564, 2.698042, 6.05135], [0.0, 0.0, 0.0], [2.8795, 2.8795, 0.0], [0.0, 0.0, 4.034233], [2.8795, 2.8795, 4.034233], [2.932813, -0.233683, 2.017117], [-0.053313, 2.645817, 2.017117], [2.826187, 0.233683, 6.05135], [0.053313, 3.113183, 6.05135]]}}, {"material": "PbSnO₃", "is_an_ordered_model_of_an_alloy": false, "strains_along_the_cell_vectors_in_the_plane_percent": [0.0, 0.0], "principal_strains_in_the_plane_percent": [0.0, 0.0], "strain_along_the_growth_percent": -0.24, "mean_bonds_A": {"Sn–O": 2.066}, "mean_B_O_B_angles_degrees": {"in the plane": 160.4, "across the plane": 159.3}, "electronic_permittivity_r2scan": 5.58, "share_of_exact_exchange": 0.179, "orbitals_of_the_edges_r2scan": {"valence": {"O 2p": 0.794, "Pb 6s": 0.194, "Pb 6p": 0.005}, "conduction": {"O 2s": 0.125, "O 2p": 0.263, "Sn 5s": 0.56, "Pb 6s": 0.045, "Pb 6p": 0.006}}, "gap_eV": {"r²SCAN": 2.191, "HSE06": 2.878, "dielectric-dependent hybrid": 3.022, "that hybrid with spin–orbit coupling": 3.003}, "structure_before_relaxing_A": {"symbols": ["O", "O", "O", "O", "O", "O", "O", "O", "O", "O", "O", "O", "Sn", "Sn", "Sn", "Sn", "Pb", "Pb", "Pb", "Pb"], "cell": [[5.759, 0.0, 0.0], [0.0, 5.759, 0.0], [0.0, 0.0, 8.144]], "positions": [[1.295775, 1.583725, -0.203611], [4.175275, 1.295775, 0.203611], [1.583725, 4.463225, -0.203611], [4.463225, 4.175275, 0.203611], [0.287934, 0.0, 2.036], [2.591566, 2.8795, 2.036], [1.295775, 1.583725, 4.275611], [4.175275, 1.295775, 3.868389], [1.583725, 4.463225, 4.275611], [4.463225, 4.175275, 3.868389], [-0.287934, 0.0, 6.108], [3.167434, 2.8795, 6.108], [0.0, 0.0, 0.0], [2.8795, 2.8795, 0.0], [0.0, 0.0, 4.072], [2.8795, 2.8795, 4.072], [2.8795, 0.0, 2.036], [0.0, 2.8795, 2.036], [2.8795, 0.0, 6.108], [0.0, 2.8795, 6.108]]}, "structure_after_relaxing_A": {"symbols": ["O", "O", "O", "O", "O", "O", "O", "O", "O", "O", "O", "O", "Sn", "Sn", "Sn", "Sn", "Pb", "Pb", "Pb", "Pb"], "cell": [[5.759, 0.0, 0.0], [0.0, 5.759, 0.0], [0.0, 0.0, 8.124748]], "positions": [[1.300225, 1.57681, 7.831419], [4.179725, 1.30269, 0.293329], [1.579275, 4.45631, 7.831419], [4.458775, 4.18219, 0.293329], [0.369822, 0.029134, 2.031187], [2.509678, 2.908634, 2.031187], [1.300225, 1.57681, 4.355703], [4.179725, 1.30269, 3.769045], [1.579275, 4.45631, 4.355703], [4.458775, 4.18219, 3.769045], [5.389178, -0.029134, 6.093561], [3.249322, 2.850366, 6.093561], [0.0, -0.0, 0.0], [2.8795, 2.8795, 0.0], [0.0, -0.0, 4.062374], [2.8795, 2.8795, 4.062374], [2.92934, -0.06949, 2.031187], [-0.04984, 2.81001, 2.031187], [2.82966, 0.06949, 6.093561], [0.04984, 2.94899, 6.093561]]}}], "superlattice": {"thicknesses_A": {"LaScO₃": 22.2, "PbSnO₃": 26.4}, "atoms_held": [1, 3, 6, 8, 11, 14, 17, 20, 23, 26, 29, 31, 34, 36, 39, 42, 45, 48, 51, 53, 56, 59, 63, 66, 70, 73, 76, 79, 82, 85, 89, 92, 95, 98, 102, 105, 108, 111, 115, 118], "structure_before_relaxing_A": {"symbols": ["O", "O", "O", "O", "O", "O", "O", "O", "O", "O", "O", "O", "O", "O", "O", "O", "O", "O", "O", "O", "O", "O", "O", "O", "O", "O", "O", "O", "O", "O", "O", "O", "O", "Sc", "Sc", "Sc", "Sc", "Sc", "Sc", "Sc", "Sc", "Sc", "Sc", "Sc", "La", "La", "La", "La", "La", "La", "La", "La", "La", "La", "La", "O", "O", "O", "O", "O", "O", "O", "O", "O", "O", "O", "O", "O", "O", "O", "O", "O", "O", "O", "O", "O", "O", "O", "O", "O", "O", "O", "O", "O", "O", "O", "O", "O", "O", "O", "O", "O", "O", "O", "Sn", "Sn", "Sn", "Sn", "Sn", "Sn", "Sn", "Sn", "Sn", "Sn", "Sn", "Sn", "Sn", "Pb", "Pb", "Pb", "Pb", "Pb", "Pb", "Pb", "Pb", "Pb", "Pb", "Pb", "Pb", "Pb"], "cell": [[5.759, 0.0, 0.0], [0.0, 5.759, 0.0], [0.0, 0.0, 48.593712]], "positions": [[1.187684, 1.699473, 48.171574], [1.187684, 1.699473, 7.646328], [1.187684, 1.699473, 15.714794], [4.067184, 1.180027, 8.490605], [4.067184, 1.180027, 16.559071], [1.691816, 4.578973, 48.171574], [1.691816, 4.578973, 7.646328], [1.691816, 4.578973, 15.714794], [4.571316, 4.059527, 8.490605], [4.571316, 4.059527, 16.559071], [0.571064, 0.181458, 2.017117], [0.571064, 0.181458, 10.085583], [0.571064, 0.181458, 18.154049], [2.308436, 3.060958, 2.017117], [2.308436, 3.060958, 10.085583], [2.308436, 3.060958, 18.154049], [1.187684, 1.699473, 4.456372], [1.187684, 1.699473, 12.524838], [1.187684, 1.699473, 20.593304], [4.067184, 1.180027, 3.612094], [4.067184, 1.180027, 11.68056], [4.067184, 1.180027, 19.749026], [1.691816, 4.578973, 4.456372], [1.691816, 4.578973, 12.524838], [1.691816, 4.578973, 20.593304], [4.571316, 4.059527, 3.612094], [4.571316, 4.059527, 11.68056], [4.571316, 4.059527, 19.749026], [5.187936, 5.577542, 6.05135], [5.187936, 5.577542, 14.119816], [3.450564, 2.698042, 6.05135], [3.450564, 2.698042, 14.119816], [3.450564, 2.698042, 22.188282], [0.0, 0.0, -0.0], [0.0, 0.0, 8.068466], [0.0, 0.0, 16.136932], [2.8795, 2.8795, 8.068466], [2.8795, 2.8795, 16.136932], [0.0, 0.0, 4.034233], [0.0, 0.0, 12.102699], [0.0, 0.0, 20.171165], [2.8795, 2.8795, 4.034233], [2.8795, 2.8795, 12.102699], [2.8795, 2.8795, 20.171165], [2.932813, 5.525317, 2.017117], [2.932813, 5.525317, 10.085583], [2.932813, 5.525317, 18.154049], [5.705687, 2.645817, 2.017117], [5.705687, 2.645817, 10.085583], [5.705687, 2.645817, 18.154049], [2.826187, 0.233683, 6.05135], [2.826187, 0.233683, 14.119816], [0.053313, 3.113183, 6.05135], [0.053313, 3.113183, 14.119816], [0.053313, 3.113183, 22.188282], [1.300225, 1.57681, 23.92614], [1.300225, 1.57681, 32.050888], [1.300225, 1.57681, 40.175636], [4.179725, 1.30269, 24.512798], [4.179725, 1.30269, 32.637546], [4.179725, 1.30269, 40.762294], [4.179725, 1.30269, 0.293329], [1.579275, 4.45631, 23.92614], [1.579275, 4.45631, 32.050888], [1.579275, 4.45631, 40.175636], [4.458775, 4.18219, 24.512798], [4.458775, 4.18219, 32.637546], [4.458775, 4.18219, 40.762294], [4.458775, 4.18219, 0.293329], [0.369822, 0.029134, 26.250656], [0.369822, 0.029134, 34.375404], [0.369822, 0.029134, 42.500152], [2.509678, 2.908634, 26.250656], [2.509678, 2.908634, 34.375404], [2.509678, 2.908634, 42.500152], [1.300225, 1.57681, 28.575172], [1.300225, 1.57681, 36.69992], [1.300225, 1.57681, 44.824668], [4.179725, 1.30269, 27.988514], [4.179725, 1.30269, 36.113262], [4.179725, 1.30269, 44.23801], [1.579275, 4.45631, 28.575172], [1.579275, 4.45631, 36.69992], [1.579275, 4.45631, 44.824668], [4.458775, 4.18219, 27.988514], [4.458775, 4.18219, 36.113262], [4.458775, 4.18219, 44.23801], [5.389178, 5.729866, 22.188282], [5.389178, 5.729866, 30.31303], [5.389178, 5.729866, 38.437778], [5.389178, 5.729866, 46.562526], [3.249322, 2.850366, 30.31303], [3.249322, 2.850366, 38.437778], [3.249322, 2.850366, 46.562526], [0.0, 0.0, 24.219468], [0.0, 0.0, 32.344216], [0.0, 0.0, 40.468964], [2.8795, 2.8795, 24.219468], [2.8795, 2.8795, 32.344216], [2.8795, 2.8795, 40.468964], [2.8795, 2.8795, 0.0], [0.0, 0.0, 28.281842], [0.0, 0.0, 36.406591], [0.0, 0.0, 44.531339], [2.8795, 2.8795, 28.281842], [2.8795, 2.8795, 36.406591], [2.8795, 2.8795, 44.531339], [2.92934, 5.68951, 26.250656], [2.92934, 5.68951, 34.375404], [2.92934, 5.68951, 42.500152], [5.70916, 2.81001, 26.250656], [5.70916, 2.81001, 34.375404], [5.70916, 2.81001, 42.500152], [2.82966, 0.06949, 22.188282], [2.82966, 0.06949, 30.31303], [2.82966, 0.06949, 38.437778], [2.82966, 0.06949, 46.562526], [0.04984, 2.94899, 30.31303], [0.04984, 2.94899, 38.437778], [0.04984, 2.94899, 46.562526]]}, "structure_after_relaxing_A": {"symbols": ["O", "O", "O", "O", "O", "O", "O", "O", "O", "O", "O", "O", "O", "O", "O", "O", "O", "O", "O", "O", "O", "O", "O", "O", "O", "O", "O", "O", "O", "O", "O", "O", "O", "Sc", "Sc", "Sc", "Sc", "Sc", "Sc", "Sc", "Sc", "Sc", "Sc", "Sc", "La", "La", "La", "La", "La", "La", "La", "La", "La", "La", "La", "O", "O", "O", "O", "O", "O", "O", "O", "O", "O", "O", "O", "O", "O", "O", "O", "O", "O", "O", "O", "O", "O", "O", "O", "O", "O", "O", "O", "O", "O", "O", "O", "O", "O", "O", "O", "O", "O", "O", "Sn", "Sn", "Sn", "Sn", "Sn", "Sn", "Sn", "Sn", "Sn", "Sn", "Sn", "Sn", "Sn", "Pb", "Pb", "Pb", "Pb", "Pb", "Pb", "Pb", "Pb", "Pb", "Pb", "Pb", "Pb", "Pb"], "cell": [[5.759, 0.0, 0.0], [0.0, 5.759, 0.0], [0.0, 0.0, 48.593712]], "positions": [[1.206836, 1.716497, 48.406247], [1.187684, 1.699473, 7.646328], [1.183401, 1.702293, 15.711889], [4.067184, 1.180027, 8.490605], [4.057152, 1.173145, 16.54985], [1.723101, 4.580888, 48.421033], [1.691816, 4.578973, 7.646328], [1.69059, 4.580633, 15.717694], [4.571316, 4.059527, 8.490605], [4.567255, 4.063197, 16.563482], [0.510738, 0.161858, 2.033933], [0.571064, 0.181458, 10.085583], [0.557334, 0.180166, 18.147941], [2.35995, 3.013345, 2.034536], [2.308436, 3.060958, 10.085583], [2.329165, 3.052563, 18.14817], [1.177633, 1.710721, 4.443641], [1.187684, 1.699473, 12.524838], [1.084227, 1.786775, 20.484564], [4.055506, 1.172708, 3.642935], [4.067184, 1.180027, 11.68056], [4.067571, 1.200952, 19.729329], [1.707125, 4.591526, 4.43163], [1.691816, 4.578973, 12.524838], [1.651046, 4.552509, 20.485411], [4.583292, 4.044565, 3.650141], [4.571316, 4.059527, 11.68056], [4.561326, 4.063426, 19.814993], [5.189852, 5.57478, 6.059543], [5.187936, 5.577542, 14.119816], [3.447563, 2.696136, 6.059623], [3.450564, 2.698042, 14.119816], [3.361353, 2.897771, 22.233495], [0.013855, -0.044161, -0.016157], [0.0, 0.0, 8.068466], [-0.007261, 0.004769, 16.135579], [2.8795, 2.8795, 8.068466], [2.881766, 2.875754, 16.135786], [-0.014035, -0.002926, 4.042959], [0.0, 0.0, 12.102699], [-0.000965, 0.018179, 20.155064], [2.893465, 2.883233, 4.058062], [2.8795, 2.8795, 12.102699], [2.852585, 2.841576, 20.163414], [2.891801, 5.559613, 2.03092], [2.932813, 5.525317, 10.085583], [2.920976, 5.513857, 18.153553], [5.71099, 2.643356, 2.035945], [5.705687, 2.645817, 10.085583], [5.709529, 2.65861, 18.169472], [2.827628, 0.2329, 6.055665], [2.826187, 0.233683, 14.119816], [0.051263, 3.112562, 6.055684], [0.053313, 3.113183, 14.119816], [0.026406, 3.098053, 22.12299], [1.220337, 1.664784, 23.866688], [1.300225, 1.57681, 32.050888], [1.318316, 1.567474, 40.162857], [4.178183, 1.312041, 24.573564], [4.179725, 1.30269, 32.637546], [4.224502, 1.353293, 40.762837], [4.132518, 1.303339, 0.455291], [1.545818, 4.432352, 23.845538], [1.579275, 4.45631, 32.050888], [1.565421, 4.449611, 40.160928], [4.498765, 4.153568, 24.527019], [4.458775, 4.18219, 32.637546], [4.421164, 4.230055, 40.760688], [4.462453, 4.144051, 0.471251], [0.393058, 0.019012, 26.249375], [0.369822, 0.029134, 34.375404], [0.372911, 0.087778, 42.491804], [2.500095, 2.91092, 26.248158], [2.509678, 2.908634, 34.375404], [2.512804, 2.978208, 42.485715], [1.320023, 1.560679, 28.592551], [1.300225, 1.57681, 36.69992], [1.332665, 1.576595, 44.792787], [4.183303, 1.309432, 27.986552], [4.179725, 1.30269, 36.113262], [4.261147, 1.395258, 44.201991], [1.564399, 4.444034, 28.585152], [1.579275, 4.45631, 36.69992], [1.586521, 4.464532, 44.79575], [4.435819, 4.210344, 27.980004], [4.458775, 4.18219, 36.113262], [4.389064, 4.262444, 44.205501], [5.368549, 5.621601, 22.231372], [5.389457, 5.728946, 30.313133], [5.389178, 5.729866, 38.437778], [5.457563, 5.916068, 46.531851], [3.251571, 2.84561, 30.312273], [3.249322, 2.850366, 38.437778], [3.221879, 3.023667, 46.56517], [-0.005215, 0.029728, 24.229902], [0.0, 0.0, 32.344216], [0.002542, 0.001037, 40.464907], [2.882227, 2.877526, 24.222587], [2.8795, 2.8795, 32.344216], [2.879058, 2.880625, 40.463799], [2.872635, 2.866894, 0.005419], [0.006804, 0.006478, 28.284119], [0.0, 0.0, 36.406591], [-4.3e-05, -0.016724, 44.516411], [2.875853, 2.883954, 28.282487], [2.8795, 2.8795, 36.406591], [2.888938, 2.869263, 44.511379], [2.955844, 5.70149, 26.284781], [2.92934, 5.68951, 34.375404], [2.938553, 5.625726, 42.492683], [5.701763, 2.839124, 26.245988], [5.70916, 2.81001, 34.375404], [5.69565, 2.748194, 42.486909], [2.818985, 0.032667, 22.103479], [2.832185, 0.077081, 30.317867], [2.82966, 0.06949, 38.437778], [2.818658, -0.152027, 46.540463], [0.055148, 2.95329, 30.322795], [0.04984, 2.94899, 38.437778], [0.061094, 2.672029, 46.538041]]}}, "run_times": ["r²SCAN relaxation of a strained layer in the DFT code, 4 runs (20 atoms): 55 to 65 s each on 16 vCPUs (AMD EPYC, Intel Xeon).", "r²SCAN bands and permittivity of a strained layer in the DFT code, 2 runs (20 atoms): 120 to 135 s each on 16 vCPUs (AMD EPYC, Intel Xeon).", "r²SCAN, HSE06, dielectric-dependent hybrid and spin–orbit levels of a strained layer in the DFT code, 2 runs (20 atoms): 162 to 383 s each on 16 vCPUs (AMD EPYC, Intel Xeon).", "r²SCAN relaxation of the superlattice (120 atoms): 333 s on 16 vCPUs (Intel Xeon)."]}